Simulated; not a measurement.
{"formula": "PbF2", "space_group": "Fm-3m", "property": "sound speeds, the Debye temperature, and rough estimates of the thermal conductivity", "method": {"name": "Christoffel's equation for sound, starting from the crystal as relaxed in r²SCAN+D3", "program": "dft", "run_in": "r²SCAN+D3", "by_quantity": ["Debye temperature, longitudinal speed of sound, transverse speed of sound: r²SCAN+D3, from the elastic constants"], "in_general": "The elastic constants, from strained cells in the ground state's own method, give the speeds and the Debye temperature. Cahill's model gives the conductivity of a glass, and Slack's formula a rough one for the crystal, with no scattering calculated and the anharmonicity guessed from Poisson's ratio. In our test on 51 measured crystals, with r²SCAN's elastic constants, Slack's was typically off by a factor of 2.6, either way. The ground state's own program gives the stresses. Our own scripts fit the elastic constants to them, and apply the published formulas."}, "structure": {"cell": {"a": 5.904}, "sites": [["Pb", "4a", 0, 0, 0], ["F", "8c", 0.25, 0.25, 0.25]], "relaxed_in": "r²SCAN+D3", "starting_structure": "a measured one from the Crystallography Open Database"}, "values": {"longitudinal_sound_speed_of_a_polycrystal_in_km/s": 3.77, "shear_sound_speed_of_a_polycrystal_in_km/s": 1.77, "Debye_mean_of_the_sound_speeds_in_km/s": 1.99, "highest_sound_speed_in_any_direction_in_km/s": 3.81, "lowest_sound_speed_in_any_direction_in_km/s": 1.72, "acoustic_impedance_of_a_polycrystal_in_MRayl": 29.8, "Debye_temperature_from_the_elastic_constants_in_K": 230, "least_lattice_thermal_conductivity_at_300_K_by_Cahill's_model_in_W/(m_K)": 0.58, "lattice_thermal_conductivity_at_300_K_by_Slack's_formula_in_W/(m_K)": 2.5}, "notes_on_the_results": {"notes": ["Sound, from the elastic constants by the DFT code's r²SCAN+D3: in a polycrystal 3.77 km/s lengthwise and 1.77 in shear, from a bulk modulus of 79.2 GPa, a shear modulus of 24.8 GPa and a density of 7.92 g/cm³. Its acoustic impedance is 29.8 MRayl.", "The three waves' speeds in km/s are 3.81, 1.72 and 1.72 along a. Over all directions they range from 1.72 to 3.81.", "Debye temperature: 230 K, from a mean speed of 1.99 km/s, which is over the single crystal's directions and weights the slowest waves most.", "Cahill's model gives 0.58 W/(m K) at 300 K for the conductivity that its lattice would have as a glass, which is roughly the least that it could have.", "Slack's formula gives 2.5 W/(m K) at 300 K, for 3 atoms in the primitive cell and a Grüneisen parameter of 2.20, which is only guessed from Poisson's ratio, 0.36. No scattering of phonons was calculated."]}, "run_times": {"this_calculation": ["r²SCAN+D3 relaxation in a fixed cell for the elastic constants, 2 runs (3 atoms, 7×7×7 k-mesh, 3 steps): 8 to 9 s each on 4 vCPUs (Intel Xeon)."]}}